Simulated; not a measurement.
{"reaction": "[V(H₂O)₆]³⁺ + NO₃⁻ ⇌ [V(NO₃)(H₂O)₅]²⁺ + H₂O", "what": "Binding of NO₃⁻, to give V(III) with 1 × nitrate, at a net charge of +2", "ligand": {"name": "nitrate", "as_a_neutral_molecule": "HNO₃", "SMILES_without_its_movable_protons,_and_with_its_donors_numbered": "[O-:1][N+]([O-:2])=[O:3]"}, "about": "An equilibrium in water at 25 °C and infinite dilution, of the sort that decides what wet etches, cleans and polishes dissolve and keep in solution. A complex here has one central atom, and is given in its lowest form found, with whatever number of bound waters that has. Ions and ligands are crossed to fill series, so many of these species would really precipitate, polymerise or react further, or form too slowly to be seen, and none of that is considered.", "series": ["Binding of NO₃⁻, to give M(III) with 1 × nitrate, at a net charge of +2", "Binding of L, with a charge of −1, to give V(III) with 1 × L, at a net charge of +2", "Binding of NO₃⁻, to give V(III) with n × nitrate, at a net charge of +3 − n"], "method": {"solvent": "There are two models of the water, both inside a continuum. The fuller one gives each solute 12 explicit outer waters, beyond any that are bound to its centre. The other has no outer waters. The continuum has no hydrogen bonds, and hydrates small or highly charged ions too weakly, so without outer waters a reaction that neutralises charge is often too favourable by many powers of ten.", "structures": "The learned potential OrbMol-v2, with a cheap continuum and corrections from DFT, searched the number of bound waters, the donors, the protons' places, the shape and the conformation. The lowest forms were then relaxed in B3LYP-D4 by PySCF, in C-PCM water with SMD's radii, with def2-SVP on H to F, def2-TZVP on heavier atoms (less the main groups' f functions), and diffuse functions on N, chalcogens and halogens. They were ranked by their free energy in ωB97M-V, the main method, less 8 kJ/mol for each bound water, which is our estimate of its gain from outer waters. The lowest was given outer waters, as were any close second and any likely form with one or two more bound waters, which may last only among outer ones. The lowest of those was then taken, by that method and the potential's vibrations, or by DFT's own where those were in doubt. It's used in every method. The model with no outer waters uses the form from which that cluster was begun, which needn't be its own lowest. Except under its clusters, a species is described below as it is with no outer waters.", "outer_waters": "The learned potential searched about 250 arrangements of the outer waters on that form, and B3LYP-D4 relaxed the whole of the likeliest cluster in which the solute keeps its protons and ligands. Its vibrations are from one-sided differences of DFT's forces, less the potential's estimate of their anharmonic error. A solute X has the chemical potential of X(H₂O)₁₂, less that of (H₂O)₁₂ at a twelfth of the liquid's concentration. One minimum so stands for the liquid's many arrangements. Bound waters may come off as it relaxes, which leaves more than 12 outer ones, and those further ones are subtracted at water's own chemical potential. The solute's conformation isn't searched again among the waters, so it may keep an inner hydrogen bond that they would really open. A free ligand, or an ion with only water's ligands, usually has the mean of two or three independent searches. Any CCSD(T) value with outer waters is ωB97M-V's, plus what CCSD(T) changes in the reaction without them, in which each proton is for this counted as H₃O⁺ less H₂O. There is none if a species has another form among the waters.", "free_energies": "All methods share the terms for nuclear motion: a rigid rotor with B3LYP-D4's unscaled harmonic vibrations, from differences of its forces, with Grimme's free-rotor entropy for modes under about 100 cm⁻¹. Small imaginary wavenumbers, which waters' nearly free turns often give, count as real. The terms include the spin's multiplicity and the symmetry number, which for a complex and its clusters is that of its donors on the nearest ideal polyhedron, halved if it's chiral and its ligand isn't. A linear complex has the whole molecule's, if that is larger. Other forms, conformers and orbital degeneracy aren't counted. Solutes are at 1 mol/L, and water is the pure liquid.", "energies": "Final energies are single points by PySCF, in the def2-TZVPD basis with density fitting, in SMD's continuum of water at 25 °C, with SMD18's radii for Br and I and at least 2 Å for each metal. Elements past Kr have def2's scalar-relativistic core potentials, and there is no other relativity, no spin–orbit coupling and no counterpoise correction. The second continuum is C-PCM, with 1.2 times the van der Waals radii (1.32 Å for H, and at least 2.4 Å for metals) and no surface tensions. The values in a vacuum are on the same structures. There most ions with two or more negative charges don't bind their last electrons, which only the basis holds in. Open shells are unrestricted. Several fillings of the centre's open shell were tried where its levels lie close.", "water": "With outer waters, a water molecule's chemical potential is the step from (H₂O)₁₂ to (H₂O)₁₃, by the means of about 16 searches of each. Without them, it's that of one molecule in the continuum, at 55.34 mol/L.", "properties": "Charges, spins and Wiberg's bond orders are of ωB97M-V's orbitals in SMD, in intrinsic atomic orbitals that are built on the free atoms' Hartree–Fock orbitals. The frontier levels are that calculation's too, where the lowest empty one is often a diffuse state, and the dipole is about the centre of mass.", "tests": "Of 464 species that were searched again with twice the starts, 13 came out over 14 kJ/mol lower with outer waters, which is 2.5 powers of ten in a constant, and 13 as much higher. The largest fall was 25 kJ/mol. Of 925 searches of outer waters on ions that had several, 1 ended over 25 kJ/mol above their middle one, or the lower of two. Such a stray is left out, but wouldn't be noticed in a complex with a ligand, which nearly always has only one. In 189 reactions with no outer waters, ωB97M-V/def2-QZVPPD was 2.9 kJ/mol from the main method on average (4.2% of their free energies' mean size). In 189 reactions with no outer waters, ωB97M-V by Psi4 was 0.9 kJ/mol from the main method on average (1.3% of their free energies' mean size).", "runs": "The runs below include those on rival forms, whose warnings needn't apply to the forms that are used."}, "results": [{"model": "with 12 outer waters", "equation": "[V(H₂O)₆]³⁺ + NO₃⁻ ⇌ [V(NO₃)(H₂O)₅]²⁺ + H₂O", "known_error": "Against 553 binding constants that were measured, or follow from measured constants, ωB97M-V's values with 12 outer waters were 2.5 powers of ten off on average (50% of their mean size), with a mean error of +1.8. The other methods' average misses were: PBE0-D3(BJ) 3.3, r²SCAN-D4 2.9, CCSD(T) 2.5 (on 131). Between like-charged cases that differ only in the ion or the ligand, the 2741 changes were off by 67% of their measured mean size, and 92% of the 1754 of a power of ten or more had the right sign. Within one oxidation state, the 2708 changes were off by 67% of their measured mean size, and 92% of the 1736 of a power of ten or more had the right sign. The check of ωB97M-V, whose marks were 2 powers of ten, 50% and 85%, was missed. For the 270 with a ligand that we class, like this one, as binding by one donor, the mean error was +0.3, with a standard deviation of 1.9. For the 51 with this case's charges, the mean error was +0.3, with a standard deviation of 2.1. For the 27 with this ligand, the mean error was +0.6, with a standard deviation of 1.5. Too few have this ion to give an error for those.", "scatter": "Independent searches of one solute's outer waters scatter by about 6 kJ/mol, which here is a standard deviation of about 1.3 in the value.", "log₁₀ K of binding": {"ωB97M-V": -5.5, "PBE0-D3(BJ)": -5.7, "r²SCAN-D4": -3.2}, "agreement": "The 3 methods agree in sign, and span 2.5, or 45% of ωB97M-V's value. They share the structures and the model of the water, whose errors aren't in that spread."}, {"model": "with no outer waters", "equation": "[V(H₂O)₆]³⁺ + NO₃⁻ ⇌ [V(NO₃)(H₂O)₅]²⁺ + H₂O", "known_error": "Against 553 binding constants that were measured, or follow from measured constants, ωB97M-V's values with no outer waters were 9.3 powers of ten off on average (185% of their mean size), with a mean error of +9.3. The other methods' average misses were: PBE0-D3(BJ) 10.0, r²SCAN-D4 10.1, LC-ωPBE-D3(BJ) 10.4, CCSD(T) 9.1 (on 188). Between like-charged cases that differ only in the ion or the ligand, the 2741 changes were off by 121% of their measured mean size, and 93% of the 1754 of a power of ten or more had the right sign. Within one oxidation state, the 2708 changes were off by 120% of their measured mean size, and 93% of the 1736 of a power of ten or more had the right sign. The check of ωB97M-V, whose marks were 2 powers of ten, 50% and 85%, was missed. For the 270 with a ligand that we class, like this one, as binding by one donor, the mean error was +6.9, with a standard deviation of 5.1. For the 51 with this case's charges, the mean error was +10.5, with a standard deviation of 5.4. For the 27 with this ligand, the mean error was +2.0, with a standard deviation of 1.7. Too few have this ion to give an error for those.", "log₁₀ K of binding": {"ωB97M-V": 4.6, "PBE0-D3(BJ)": 4.2, "r²SCAN-D4": 7.5, "LC-ωPBE-D3(BJ)": 3.3}, "agreement": "The 4 methods agree in sign, and span 4.2, or 91% of ωB97M-V's value. They share the structures and the model of the water, whose errors aren't in that spread.", "in_another_continuum": {"ωB97M-V in C-PCM": 10.5}}], "free_energy's_parts_kJ_per_mol": {"ωB97M-V energy in a vacuum": -1235.9, "ωB97M-V SMD solvation": 1190.5, "B3LYP-D4 nuclear motion, with spin and symmetry": 19.2, "total with no outer waters": -26.1, "ωB97M-V change to the model with outer waters": 57.4, "total with 12 outer waters": 31.2}, "species": [{"species": "[V(H₂O)₆]³⁺", "spin": "triplet", "spins_tried": ["triplet"], "ωB97M-V_⟨S²⟩": 2.004, "coordination_number": 6, "shape": "octahedral", "bonds_to_the_centre": [{"donor": "H₂O", "B3LYP-D4_lengths_Å": [2.014, 2.016, 2.017, 2.018, 2.018, 2.019], "ωB97M-V_bond_orders": [0.4, 0.39, 0.39, 0.39, 0.39, 0.39]}], "ωB97M-V_charges_e": {"V": 1.59, "H₂O, on average": 0.24}, "ωB97M-V_spin_on_the_centre": 1.97, "most_positive_proton": {"on": "O", "ωB97M-V_charge_e": 0.457, "B3LYP-D4_bond_length_Å": 0.973}, "ωB97M-V_levels_eV": {"highest filled": -11.356, "lowest empty": -1.469}, "ωB97M-V_dipole_D": 0.09, "ωB97M-V_SMD_solvation_energy_kJ_per_mol": -1958.1, "B3LYP-D4_zero_point_energy_kJ_per_mol": 390.8, "B3LYP-D4_symmetric_stretch_of_the_bonds_to_the_centre_cm⁻¹": 462, "symmetry_number": 24, "searched": {"relaxations by the learned potential": 396, "constitutions ranked by DFT": 11, "forms that DFT began to relax": 12}, "other_forms": [{"form": "[V(H₂O)₇]³⁺", "spin": "triplet", "shape": "capped octahedral", "donors": {"H₂O": 7}, "free_energy_above_it_with_no_outer_waters_kJ_per_mol": {"ωB97M-V": 31.0, "PBE0-D3(BJ)": 37.1, "r²SCAN-D4": 25.1, "LC-ωPBE-D3(BJ)": 40.8}}], "its_clusters_with_outer_waters": [{"hydrogen_bonds_given_to_the_outer_waters": 12, "hydrogen_bonds_taken_from_them": 0, "ωB97M-V_charge_on_them_e": 1.01, "B3LYP-D4_bonds_to_the_centre_Å": {"H₂O": [1.997, 2.002, 2.017, 2.025, 2.027, 2.049]}, "ωB97M-V_chemical_potential_less_that_with_no_outer_waters_kJ_per_mol": -100.6}, {"hydrogen_bonds_given_to_the_outer_waters": 12, "hydrogen_bonds_taken_from_them": 0, "ωB97M-V_charge_on_them_e": 1.0, "B3LYP-D4_bonds_to_the_centre_Å": {"H₂O": [1.995, 2.015, 2.022, 2.028, 2.03, 2.049]}, "ωB97M-V_chemical_potential_less_that_with_no_outer_waters_kJ_per_mol": -93.8}, {"hydrogen_bonds_given_to_the_outer_waters": 12, "hydrogen_bonds_taken_from_them": 0, "ωB97M-V_charge_on_them_e": 1.02, "B3LYP-D4_bonds_to_the_centre_Å": {"H₂O": [1.991, 2.0, 2.016, 2.017, 2.039, 2.046]}, "ωB97M-V_chemical_potential_less_that_with_no_outer_waters_kJ_per_mol": -111.9}]}, {"species": "NO₃⁻", "spin": "singlet", "ωB97M-V_most_negative_donor's_charge_e": -0.6, "ωB97M-V_levels_eV": {"highest filled": -9.76, "lowest empty": 1.329}, "ωB97M-V_dipole_D": 0.0, "ωB97M-V_SMD_solvation_energy_kJ_per_mol": -255.6, "B3LYP-D4_zero_point_energy_kJ_per_mol": 36.6, "symmetry_number": 6, "searched": {"relaxations by the learned potential": 132, "constitutions ranked by DFT": 1, "forms that DFT began to relax": 1}, "its_clusters_with_outer_waters": [{"hydrogen_bonds_given_to_the_outer_waters": 0, "hydrogen_bonds_taken_from_them": 5, "ωB97M-V_charge_on_them_e": -0.22, "ωB97M-V_chemical_potential_less_that_with_no_outer_waters_kJ_per_mol": 8.0}, {"hydrogen_bonds_given_to_the_outer_waters": 0, "hydrogen_bonds_taken_from_them": 5, "ωB97M-V_charge_on_them_e": -0.22, "ωB97M-V_chemical_potential_less_that_with_no_outer_waters_kJ_per_mol": 6.3}, {"hydrogen_bonds_given_to_the_outer_waters": 0, "hydrogen_bonds_taken_from_them": 6, "ωB97M-V_charge_on_them_e": -0.24, "ωB97M-V_chemical_potential_less_that_with_no_outer_waters_kJ_per_mol": 8.5}]}, {"species": "[V(NO₃)(H₂O)₅]²⁺", "spin": "triplet", "spins_tried": ["triplet"], "ωB97M-V_⟨S²⟩": 2.008, "coordination_number": 7, "shape": "capped trigonal prismatic", "opposite_each_other": ["H₂O and H₂O", "H₂O and H₂O", "H₂O and O of NO₃"], "bonds_to_the_centre": [{"donor": "O of NO₃", "B3LYP-D4_lengths_Å": [2.127, 2.13], "ωB97M-V_bond_orders": [0.36, 0.35]}, {"donor": "H₂O", "B3LYP-D4_lengths_Å": [2.054, 2.068, 2.069, 2.092, 2.092], "ωB97M-V_bond_orders": [0.36, 0.34, 0.34, 0.33, 0.33]}], "ωB97M-V_charges_e": {"V": 1.53, "NO₃": -0.54, "H₂O, on average": 0.2}, "ωB97M-V_spin_on_the_centre": 1.99, "most_positive_proton": {"on": "O", "ωB97M-V_charge_e": 0.452, "B3LYP-D4_bond_length_Å": 0.973}, "ωB97M-V_levels_eV": {"highest filled": -10.959, "lowest empty": -0.616}, "ωB97M-V_dipole_D": 19.82, "ωB97M-V_SMD_solvation_energy_kJ_per_mol": -992.4, "B3LYP-D4_zero_point_energy_kJ_per_mol": 375.2, "symmetry_number": 2, "searched": {"relaxations by the learned potential": 176, "constitutions ranked by DFT": 12, "forms that DFT began to relax": 9}, "B3LYP-D4_harmonic_wavenumbers_cm⁻¹": "48i 24 67 78 95 155 169 175 185 196 209 219 235 248 253 267 272 292 336 352 380 386 412 428 441 442 470 479 673 678 708 716 717 752 784 813 1097 1291 1569 1582 1592 1596 1602 1622 3717 3725 3726 3727 3731 3797 3800 3802 3803 3803", "B3LYP-D4_atoms_Å": "V 0.000 0.000 0.000; O 2.079 0.247 -0.394; N 1.921 1.306 -1.086; O 0.693 1.637 -1.168; O 2.819 1.917 -1.598; O 0.718 -1.945 -0.277; O -1.248 1.589 0.545; O -0.932 -0.383 -1.806; O 0.737 0.270 1.914; O -1.493 -1.093 0.891; H 1.680 -2.084 -0.285; H 0.343 -2.623 0.312; H -1.202 2.399 0.009; H -2.193 1.394 0.669; H -1.524 0.300 -2.166; H -1.383 -1.237 -1.923; H 1.450 -0.318 2.218; H 0.102 0.344 2.647; H -2.194 -1.494 0.348; H -1.898 -0.804 1.727", "its_clusters_with_outer_waters": [{"hydrogen_bonds_given_to_the_outer_waters": 10, "hydrogen_bonds_taken_from_them": 3, "ωB97M-V_charge_on_them_e": 0.71, "B3LYP-D4_bonds_to_the_centre_Å": {"O of NO₃": [2.167, 2.194], "H₂O": [2.059, 2.062, 2.074, 2.088, 2.091]}, "ωB97M-V_chemical_potential_less_that_with_no_outer_waters_kJ_per_mol": -46.2}], "the_first_cluster's_B3LYP-D4_atoms_Å": "V 0.000 0.000 0.000; O 1.382 0.011 -1.669; N 1.563 1.270 -1.662; O 0.884 1.856 -0.768; O 2.306 1.840 -2.427; O 1.313 -1.585 0.351; O -1.573 1.334 -0.025; O -1.074 -0.966 -1.488; O 0.872 0.875 1.687; O -1.195 -1.035 1.320; H 2.297 -1.380 0.278; H 1.167 -2.070 1.205; H -1.491 2.023 0.679; H -2.530 1.056 -0.036; H -0.568 -1.762 -1.810; H -1.948 -1.314 -1.167; H 0.902 0.350 2.533; H 0.387 1.705 1.926; H -2.020 -1.425 0.906; H -0.737 -1.745 1.853; O 3.530 1.551 1.023; H 2.604 1.403 1.316; H 4.020 1.771 1.829; O 0.694 -0.335 4.091; H 1.216 0.022 4.825; H -0.227 -0.009 4.215; O -4.198 0.776 -0.076; H -4.615 1.183 -0.879; H -4.675 1.132 0.689; O -5.224 1.824 -2.358; H -5.041 2.772 -2.459; H -6.188 1.752 -2.438; O 0.434 -2.624 2.641; H 0.342 -3.539 3.005; H 0.633 -2.008 3.379; O 0.203 -5.154 3.631; H 0.743 -5.794 3.140; H -0.698 -5.511 3.587; O 3.861 -0.989 0.114; H 3.870 -0.060 0.463; H 4.432 -1.494 0.711; O -1.866 0.561 3.587; H -1.813 0.006 2.780; H -2.716 0.347 4.002; O -4.887 -3.928 -0.316; H -4.857 -4.510 0.460; H -4.675 -4.509 -1.064; O 0.575 -3.040 -1.966; H 0.984 -2.771 -1.116; H 0.191 -3.914 -1.798; O -3.252 -1.746 -0.143; H -3.838 -2.540 -0.197; H -3.816 -0.938 -0.121; O -0.993 2.751 2.206; H -1.442 2.175 2.869; H -1.021 3.659 2.543"}], "run_times": ["a search by a learned potential (OrbMol-v2, with a cheap continuum), with single points by B3LYP-D4 in C-PCM water in PySCF, 3 runs (3 to 22 atoms): 18 to 143 s each on 8 vCPUs (AMD EPYC).", "relaxation of the likeliest forms by B3LYP-D4 in C-PCM water, in PySCF, 2 runs (22 atoms): 965 to 1,194 s each on 8 vCPUs (AMD EPYC, Intel Xeon).", "a search by a learned potential (OrbMol-v2, with a cheap continuum), with single points and forces by B3LYP-D4 in C-PCM water in PySCF, 3 runs (22 to 23 atoms): 249 to 1,024 s each on 8 vCPUs (AMD EPYC).", "relaxation of the likeliest forms by B3LYP-D4 in C-PCM water, in PySCF, 2 runs (3 to 4 atoms): 17 to 21 s each on 4 vCPUs (AMD EPYC).", "vibrations by B3LYP-D4 in C-PCM water, in PySCF, 2 runs (3 to 4 atoms): 5 to 14 s each on 4 vCPUs (AMD EPYC, Intel Xeon).", "def2-TZVPD single points in PySCF, in four functionals in SMD water, and in ωB97M-V also in C-PCM and a vacuum, 10 runs (3 to 23 atoms): 11 to 1,478 s each on 4 vCPUs (AMD EPYC, Intel Xeon).", "vibrations by B3LYP-D4 in C-PCM water, in PySCF, 3 runs (19 to 22 atoms): 336 to 564 s each on 16 vCPUs (AMD EPYC).", "a search of outer waters by a learned potential (OrbMol-v2, with a cheap continuum), 7 runs (40 to 56 atoms): 601 to 1,153 s each on 32 vCPUs (AMD EPYC, Intel Xeon).", "relaxation with outer waters by B3LYP-D4 in C-PCM water, in PySCF, 6 runs (40 to 55 atoms): 320 to 1,602 s each on 16 vCPUs (AMD EPYC, Intel Xeon).", "vibrations with outer waters by B3LYP-D4 in C-PCM water, in PySCF, 16 runs (40 to 56 atoms): 1,091 to 2,676 s each on 32 vCPUs (AMD EPYC, Intel Xeon).", "def2-TZVPD single points in PySCF, in three functionals in SMD water, 3 runs (55 atoms): 1,370 to 1,705 s each on 16 vCPUs (AMD EPYC, Intel Xeon).", "def2-TZVPD single points in PySCF, in three functionals in SMD water, 3 runs (40 atoms): 1,095 to 1,129 s each on 8 vCPUs (Intel Xeon).", "relaxation of the likeliest forms by B3LYP-D4 in C-PCM water, in PySCF (23 atoms): 1,239 s on 16 vCPUs (AMD EPYC).", "relaxation with outer waters by B3LYP-D4 in C-PCM water, in PySCF (56 atoms): 1,393 s on 32 vCPUs (AMD EPYC).", "def2-TZVPD single points in PySCF, in three functionals in SMD water (56 atoms): 1,539 s on 32 vCPUs (AMD EPYC)."]}